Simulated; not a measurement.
{"formula": "Hf3FeRu2", "space_group": "P4/mmm", "property": "orbital make-up of the electronic states", "method": {"name": "r²SCAN, with Löwdin's projections of the states", "program": "our DFT code", "known_error": "In our tests on 61 crystals, our DFT code and VASP agreed within 0.05 eV on a centre and 1 point on a share nine times in ten, but another choice of orbitals often changes a share by 10 to 60% of itself, and typically moves a centre by 0.1 eV, or by 0.3 for an early metal's d and 0.7 for a metal's p."}, "notes": ["Our DFT code projects the states on free atoms' orbitals, made orthogonal by Löwdin's method, and our own script averages over energy, so counts and shares are approximate.", "A shell's centre is the mean energy of the middle 80% of its filled states, over all its element's atoms, and its marks are the means around their 10% and 90% points. Its count includes its share of the bonds, so a formally empty shell has one too.", "Energies are from the Fermi level, and states are counted down to −12 eV, or −17 for Hf 5d. A shell may have gaps between its marks, so its centre is a mean and needn't be a level. Weight in a distant band can pull a mark far out, and the centre too.", "Densities of states are of both spins, and are converged to about 5%, except beside narrow peaks and in dips. Those at the Fermi level are averaged over about 0.1 eV, so beside a steep edge they take in its tail.", "The rest of the states lies in shells that aren't named, such as most elements' outer s, or in no orbital, as between the atoms. Most metals' empty p shells aren't projected on, so their neighbours' counts and shares take in part of that weight.", "These states are calculated without spin–orbit coupling, which would split Hf 5d.", "The remaining notes are on the crystal's structure and ground state.", "r²SCAN puts the magnetic metals Cr, Fe and Co too low in energy beside many of their compounds, so one that has been made can seem unstable, most of all where that element is among its competing phases.", "r²SCAN can give a metal moments that are too large, or that the real one lacks, and can choose the wrong order."], "structure": {"cell": {"a": 3.208, "c": 9.575}, "sites": [["Hf", "1a", 0, 0, 0], ["Hf", "2g", 0, 0, 0.3393], ["Fe", "1d", 0.5, 0.5, 0.5], ["Ru", "2h", 0.5, 0.5, 0.1685]], "relaxed_in": "r²SCAN", "starting_structure": "a calculated one from the Alexandria database"}, "values": {"filled_shells": {"Hf 5d": {"electrons_per_atom": 2.9, "centre_eV": -2.73, "lower_mark_eV": -4.5, "upper_mark_eV": -1.0}, "Fe 3d": {"electrons_per_atom": 6.9, "centre_eV": -1.62, "lower_mark_eV": -3.1, "upper_mark_eV": -0.7}, "Ru 4d": {"electrons_per_atom": 7.4, "centre_eV": -2.77, "lower_mark_eV": -4.3, "upper_mark_eV": -1.4}}, "states_at_the_fermi_level_per_eV_per_atom": 0.24, "mean_states_per_eV_per_atom_in_ranges_from_the_fermi_level": {"−1.5 to 0 eV": 0.84, "−0.3 to 0 eV": 0.23, "0 to 0.3 eV": 0.25, "0 to 1.5 eV": 0.61}, "shares_at_the_fermi_level_percent": {"Hf 5d": 40, "Fe 3d": 19, "Ru 4d": 18, "the rest": 24}, "states_at_the_fermi_level_per_eV_per_atom_of_its_element": {"Hf 5d": 0.19, "Fe 3d": 0.27, "Ru 4d": 0.13}}, "ground_state": {"method": "r²SCAN", "program": "our DFT code", "energy_above_hull_meV_per_atom": 21, "magnetic_order": "antiferromagnetic"}, "notes_on_the_results": {"notes": ["Within 1.5 eV of the Fermi level the density of states, per eV and atom and averaged over about 0.1 eV, is highest (1.80) at the lower end of that range. Within 1.5 eV of the Fermi level it is lowest (0.22) at −0.10 eV."]}, "run_times": {"this_property": ["Our DFT code, r²SCAN single point with density of states (12 atoms, 363 k-points, 1,600-point k-mesh for the density of states, spin-polarised): 58 s on 16 vCPUs (AMD EPYC)."]}}